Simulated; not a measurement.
{"reaction": "SiH3(CF3) → SiH2(CF3) + H", "what": "Loss of H from (trifluoromethyl)silane as a radical, in the gas", "ligands": {"CF3": "trifluoromethyl"}, "about": "Each species is calculated as one uncharged molecule in vacuum, in its lowest form found, whatever its form in a real solid, liquid or vapour. Molecules are chosen to fill series, and some have never been made.", "series": ["Loss of H from MH3(CF3) as a radical, in the gas", "Loss of X from Si(CF3)X3 as a radical, in the gas", "Loss of H from SiH3Z as a radical, in the gas"], "method": {"program": "The DFT code, in Gaussian basis sets, with all electrons and scalar relativity (X2C).", "structures": "Shapes, conformers and spins were searched with the learned potential OrbMol-v2. The lowest few of each spin were then relaxed in PBE0-D3(BJ), which also gave the harmonic vibrations. That used x2c-TZVPPall on C and H, and the energies' basis on other atoms.", "energies": "Single points on those structures, each with a search for lower electronic states, in x2c-TZVPPall (quadruple zeta from K on) with added diffuse functions, and with no counterpoise correction. Open shells are unrestricted, and so is a singlet where that lowers it. Each species has the spin that is lowest in ωB97M-V, which is the main method. ωB97M(2) is a double hybrid.", "CCSD(T)": "On restricted Hartree–Fock orbitals, in x2c-TZVPPall, plus MP2's change on going to x2c-QZVPPall with added diffuse functions. Hf to Hg instead have cc-pwCVTZ-PP and cc-pwCVQZ-PP, with core potentials. The valence is correlated, with any shells just under it, and the rest is frozen. It isn't extrapolated to a complete basis.", "thermal_terms": "An ideal gas at 1 bar, of rigid rotors with PBE0-D3(BJ)'s unscaled harmonic vibrations. The entropy of modes under about 100 cm⁻¹ is damped by Grimme's formula. Only one conformer counts, so entropies and free energies of floppy molecules are rough. All the methods share these terms, and the spin–orbit shift.", "charges_and_bond_orders": "Intrinsic charges and spin populations come from the DFT code's own form of intrinsic atomic orbitals, and bond orders are Wiberg–Mayer indices in similar orbitals.", "spin_orbit_coupling": "Only degenerate radicals' first-order lowering is counted, from their PBE0 orbitals, or for a free atom from the DFT code's built-in PBE atom."}, "check_against_measurements": "On 36 measured main-group bond enthalpies (nearly all to H, halogens or alkyls, and none of them to Ga or In), ωB97M-V is off by a mean of 10 kJ/mol (3.1%), and passes the marks that were set beforehand. Its changes between like molecules are 18% off, and 40 of the 40 clear ones have the right sign. The other methods' mean errors are PBE0-D3(BJ) 4.7% on 39, r²SCAN-D4 5.4% on 39, ωB97M(2) 3.3%, CCSD(T) 3.3% on 38. Cases that the two ωB97M functionals were probably fitted to don't count for those.", "check_of_the_search": "Of 139 random reactions that were searched again, with 2.5 times the effort and other random starts, 0 of 263 species and 2 of 32 saddles came out over 4 kJ/mol lower. The largest fall in a barrier was 41 kJ/mol (13%). The reaction enthalpies moved by a mean of 0.1 kJ/mol (0.04%). That leaves out 1 whose repeat hadn't ended.", "products_less_reactants": {"enthalpy_at_298_K_kJ_per_mol": {"ωB97M-V": 392.0, "PBE0-D3(BJ)": 369.7, "r²SCAN-D4": 370.6, "ωB97M(2)": 391.6, "CCSD(T)": 389.8}, "agreement": "The 5 values agree on its sign. They span 22 kJ/mol, or 6% of ωB97M-V's.", "its_parts_kJ_per_mol": {"ωB97M-V electronic energy": 411.1, "spin–orbit shift": 0.0, "PBE0-D3(BJ) zero-point energy": -24.9, "heating to 298 K": 5.8}, "PBE0-D3(BJ)_entropy_at_298_K_J_per_mol_K": 127, "ωB97M-V_Gibbs_energy_at_1_bar_kJ_per_mol": {"298 K": 354, "500 K": 328, "700 K": 300}, "D3(BJ)_dispersion's_part_of_PBE0's_value_kJ_per_mol": 0.9}, "the_broken_bond_in_PBE0-D3(BJ)": {"ligand": "H", "distances_Å": {"Si–H": 1.479}, "bond_order": 0.97, "relaxed_force_constant_N_per_m": 293, "ligand's_intrinsic_charge_e": -0.1, "ligand's_Bader_charge_e": -0.65, "electronic_energy_to_part_the_unrelaxed_fragments_kJ_per_mol": 388, "their_relaxation_afterwards_kJ_per_mol": {"the rest": 0, "the ligand": 0}}, "ceilings_on_the_rate": {"method": "A rough ceiling, as no path was searched: the equilibrium constant, times the rate at which the two products would rejoin if every collision of hard spheres 5 Å across did so, and at most kT/h. A barrier to rejoining, a change of spin or the need to line up makes the real rate lower, perhaps by powers of ten. It's the forward rate alone, in the high-pressure limit, so a small molecule at a reactor's pressure can be far slower, and a surface far faster. The rates aren't checked against measurements, and an error of 10 kJ/mol changes one 8-fold at 300 °C. The methods share their entropies, whose error can be tenfold too, and isn't in the spread.", "200 °C": {"log10_of_the_rate_per_s": {"ωB97M-V": -26.0, "PBE0-D3(BJ)": -23.5, "r²SCAN-D4": -23.6, "ωB97M(2)": -25.9, "CCSD(T)": -25.7}, "spread_across_methods_in_powers_of_ten": 2.5, "in_ωB97M-V": {"set_by": "the products' parting", "ΔH_kJ_per_mol": 394, "log10_of_the_prefactor_of_exp(−ΔH/RT)_per_s": 17.6}}, "300 °C": {"log10_of_the_rate_per_s": {"ωB97M-V": -18.4, "PBE0-D3(BJ)": -16.4, "r²SCAN-D4": -16.5, "ωB97M(2)": -18.4, "CCSD(T)": -18.2}, "spread_across_methods_in_powers_of_ten": 2.0, "in_ωB97M-V": {"set_by": "the products' parting", "ΔH_kJ_per_mol": 395, "log10_of_the_prefactor_of_exp(−ΔH/RT)_per_s": 17.6}}, "400 °C": {"log10_of_the_rate_per_s": {"ωB97M-V": -13.1, "PBE0-D3(BJ)": -11.4, "r²SCAN-D4": -11.4, "ωB97M(2)": -13.1, "CCSD(T)": -12.9}, "spread_across_methods_in_powers_of_ten": 1.7, "in_ωB97M-V": {"set_by": "the products' parting", "ΔH_kJ_per_mol": 396, "log10_of_the_prefactor_of_exp(−ΔH/RT)_per_s": 17.7}}}, "species": [{"species": "SiH3(CF3)", "name": "(trifluoromethyl)silane", "formula": "CH3F3Si", "spin": "singlet", "starts_relaxed": {"by the learned potential": 16, "by DFT, until clearly higher": 3}, "in_PBE0-D3(BJ)": {"bonds_to_the_centre": [{"ligand": "H", "count": 3, "distances_Å": {"Si–H": 1.479}, "bond_order": 0.97, "relaxed_force_constant_N_per_m": 293, "ligand's_intrinsic_charge_e": -0.1}, {"ligand": "CF3", "count": 1, "distances_Å": {"Si–C": 1.933}, "bond_order": 0.84, "relaxed_force_constant_N_per_m": 256, "ligand's_intrinsic_charge_e": -0.28}], "angles_degrees": {"C–Si–H": [107], "H–Si–H": [112]}, "centre's_charge_e": {"intrinsic": 0.59, "Bader": 2.71}, "dipole_moment_D": 2.19, "highest_filled_level_eV": -9.66, "orbital_gap_eV": 9.44, "zero_point_energy_kJ_per_mol": 101.7, "entropy_at_298_K_J_per_mol_K": 313, "strongest_harmonic_infrared_bands_[cm⁻¹,km/mol]": [[638, 72], [890, 219], [1129, 443], [1226, 139], [2269, 149]], "atoms_Å": "Si 0.000 0.000 0.000; H -1.256 -0.629 0.462; H -0.225 1.383 -0.474; H 1.053 -0.057 1.037; F 1.779 -0.533 -2.011; C 0.631 -1.026 -1.512; F 0.868 -2.310 -1.185; F -0.260 -1.039 -2.520"}}, {"species": "SiH2(CF3)", "name": "dihydrido(trifluoromethyl)silicon", "formula": "CH2F3Si", "spin": "doublet", "⟨S²⟩_in_ωB97M-V": 0.751, "starts_relaxed": {"by the learned potential": 24, "by DFT, until clearly higher": 4}, "in_PBE0-D3(BJ)": {"bonds_to_the_centre": [{"ligand": "H", "count": 2, "distances_Å": {"Si–H": 1.483}, "bond_order": 0.97, "relaxed_force_constant_N_per_m": 285, "ligand's_intrinsic_charge_e": -0.09}, {"ligand": "CF3", "count": 1, "distances_Å": {"Si–C": 1.938}, "bond_order": 0.86, "relaxed_force_constant_N_per_m": 245, "ligand's_intrinsic_charge_e": -0.27}], "angles_degrees": {"C–Si–H": [108], "H–Si–H": [113]}, "centre's_charge_e": {"intrinsic": 0.45, "Bader": 2.04}, "centre's_intrinsic_spin_population": 0.97, "dipole_moment_D": 2.1, "highest_filled_level_eV": -7.14, "orbital_gap_eV": 3.91, "zero_point_energy_kJ_per_mol": 76.8, "entropy_at_298_K_J_per_mol_K": 325, "strongest_harmonic_infrared_bands_[cm⁻¹,km/mol]": [[888, 87], [1116, 225], [1134, 199], [1200, 201], [2250, 78]], "atoms_Å": "Si 0.000 0.000 0.000; H -0.514 -1.039 0.925; H -0.311 1.379 0.449; F 2.303 -1.397 -0.500; C 1.928 -0.177 -0.079; F 2.504 0.011 1.125; F 2.480 0.717 -0.916"}}, {"species": "H", "name": "hydrogen atom", "formula": "H", "smiles": "[H]", "spin": "doublet", "⟨S²⟩_in_ωB97M-V": 0.75}], "run_times": ["search over shapes, conformers and spins, with the learned potential OrbMol-v2, 2 runs (7 to 8 atoms): 20 to 23 s each on 4 vCPUs (AMD EPYC).", "PBE0-D3(BJ) relaxations and vibrations, in the DFT code, 3 runs (1 to 8 atoms): 4 to 93 s each on 4 vCPUs (AMD EPYC, Intel Xeon).", "single points in four functionals, with PBE0's charges and bond orders, in the DFT code, 3 runs (1 to 8 atoms): 7 to 32 s each on 4 vCPUs (AMD EPYC, Intel Xeon).", "CCSD(T) in a triple-zeta basis, and MP2 in a quadruple-zeta one, in the DFT code, 2 runs (7 to 8 atoms): 25 to 72 s each on 8 vCPUs (AMD EPYC).", "CCSD(T) in a triple-zeta basis, and MP2 in a quadruple-zeta one, in the DFT code (1 atoms): 2 s on 4 vCPUs (AMD EPYC).", "PBE0-D3(BJ) single points of the two unrelaxed fragments, in the DFT code (7 atoms): 5 s on 4 vCPUs (AMD EPYC)."]}